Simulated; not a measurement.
{"formula": "Y2Ni3Ga6", "space_group": "P-62m", "property": "electric field gradients and quadrupole couplings", "method": {"name": "r²SCAN", "program": "our DFT code", "known_error": "In our tests on 74 crystals, 83 quadrupole couplings of various elements lay typically 10% from the measured ones, and within 25% four times in five, though small ones can be far off."}, "notes": ["The gradients are for atoms at rest. Vzz is the tensor's principal value of largest size. A coupling is the size of eQVzz/h, for the isotope's tabulated quadrupole moment Q (Stone, IAEA, INDC(NDS)-0833, 2021). A site's number counts its element's sites in the structure's order.", "The gradient at Ni is less sure than the known error says. In our repeats of gradients over 0.3 × 10²¹ V/m² that passed our other checks, our DFT code's and VASP's sizes differed by over a quarter at 17 of 48 sites of Ni and 12 of 44 of Ir, against 4% of all others."], "caution": "Some of these results are doubtful; see the notes after them.", "structure": {"cell": {"a": 7.359, "c": 3.98}, "sites": [["Y", "2c", "1/3", "2/3", 0], ["Ni", "3g", 0.3673, 0, 0.5], ["Ga", "3f", 0.2012, 0, 0], ["Ga", "3g", 0.6909, 0, 0.5]], "relaxed_in": "r²SCAN", "starting_structure": "a calculated one from the Alexandria database"}, "values": {"sites": {"Y": {"Vzz_1e21_V_per_m2": -1.94, "asymmetry": 0.0}, "Ni": {"Vzz_1e21_V_per_m2": 0.93, "asymmetry": 0.7, "isotope": "61Ni", "quadrupole_coupling_size_MHz": 3.63, "highest_NQR_line_MHz": 1.96}, "Ga1": {"Vzz_1e21_V_per_m2": 5.52, "asymmetry": 0.12, "Vzz_axis": "at right angles to c", "isotope": "69Ga", "quadrupole_coupling_size_MHz": 22.8, "highest_NQR_line_MHz": 11.4}, "Ga2": {"Vzz_1e21_V_per_m2": 8.68, "asymmetry": 0.67, "Vzz_axis": "along c", "isotope": "69Ga", "quadrupole_coupling_size_MHz": 35.9, "highest_NQR_line_MHz": 19.2}}}, "ground_state": {"method": "r²SCAN", "program": "our DFT code", "energy_above_hull_meV_per_atom": 88, "magnetic_order": "none"}, "notes_on_the_results": {"notes": ["By Löwdin's projections, Ga1's p orbital along the axis of Vzz holds 0.72 electrons, and the two across it 0.80 each on average; Ga2's p orbital along the axis of Vzz holds 0.64 electrons, and the two across it 0.84 each on average. These counts move charge from anions to cations, so they compare only between sites with like neighbours, and to about 0.03 electron. In our tests an imbalance of under 0.2 electron followed the gradient poorly.", "At Y and Ni, a coarser mesh of k-points may change the gradient by up to a quarter, or by 0.04 × 10²¹ V/m² where it is small."]}, "run_times": {"this_property": ["Our DFT code, r²SCAN single point with electric field gradients (11 atoms, 1,296 k-points): 11 s on 16 vCPUs (AMD EPYC).", "Our DFT code, r²SCAN single point with electric field gradients (11 atoms, 637 k-points): 51 s on 4 vCPUs (Intel Xeon).", "Our DFT code, r²SCAN single point (11 atoms, 637 k-points): 70 s on 4 vCPUs (Intel Xeon).", "Together these used 11 vCPU-minutes."]}}